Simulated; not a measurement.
{"subject": "a clean grain boundary", "material": "Cu (fcc)", "boundary": "Σ67 (972)[-111] symmetric tilt boundary", "method": "Plane-wave PAW DFT in our DFT code, at 0 K, without vibrations or spin–orbit coupling. The cell is a periodic bicrystal of 154 atoms, with two equivalent boundaries about 12 Å apart. r²SCAN relaxed its atoms (to 0.01 eV/Å, from a shaken start in place of the program's test for saddles) and its third vector, with the other two held at r²SCAN's bulk lattice. The boundary's energy is the bicrystal's excess over the perfect crystal, on the same k-points in the plane. The work of separation is the energy to part one boundary into two faces in the same repeat, so it has no plastic work and no larger reconstruction. The faces are as the cut leaves them, and may keep part of the boundary. r²SCAN relaxed the faces on a coarser mesh, and their energy is on the bicrystal's. The values in PBEsol and RPBE are single points on r²SCAN's structures, scaled evenly to each method's own bulk volume. The bicrystal's mesh has 48 k-points, a Gaussian smearing of 0.15 eV is extrapolated to none, and the smooth cutoff's middle is 450 eV in r²SCAN, 450 eV in PBEsol and 450 eV in RPBE. The search for lower electronic states was on for these energies.", "search": "Potentials only proposed the structures. 918 trials, many with annealing, varied the grains' slide and the boundary's number of atoms, in one coincidence cell alone. Most ran on the learned potential NEP89, and the learned potential PET-MAD ranked the best. The first two searches, which were independent, ended on the same energy. r²SCAN relaxed 3 candidates, and this is the lowest that ended soundly, or the simplest within 0.003 J/m² plus 0.7% of it. The cut is the weakest that the potential found among 132 flat and wavy ones, with the two weakest compared in r²SCAN.", "lab_check": "This sort missed its lab check, of clean boundaries in metals. The median of three of our higher-energy boundaries stood for a polycrystal. The energies were measured hot, and ours are at 0 K. Works of separation are unchecked.", "our_tests": "These are of samples from all our crystals. Of 62 boundaries searched again, about three times as long and from other seeds, 4 fell by 3 to 5% in energy and no other by over 1%. In 30, grains 1.7 times as thick changed the energy by 1.3% on average (at most 6.5%), and the excess volume by 0.03 Å (10% of its mean). Relaxing 13 again, with no symmetry and the program's own tolerances and test for saddles, left 12 within 0.5%, while one grain of the other transformed. On six, VASP's r²SCAN was within 3% of our DFT code's in the work of separation, and in the energy within 4%, or 0.003 J/m² for a twin of 0.02.", "geometry": {"relation": "The upper grain is the lower one turned by 180° about the boundary's normal.", "disorientation_deg": 24.4, "lower_grain's_directions": {"x": "[-111]", "y": "[5 -11 16]"}, "r²SCAN_lattice_constants_A": [3.576, 3.576, 3.576], "in_series": ["symmetric tilt about [-111], at 24.4° (the tilt angle, which is 0° on (110))"]}, "boundary_energy_J_m2": {"r²SCAN": 0.901, "PBEsol": 0.94, "RPBE": 0.733}, "work_of_separation_J_m2": {"r²SCAN": 2.86, "PBEsol": 3.02, "RPBE": 2.0}, "agreement": "The methods agree on the sign of the boundary's energy, and span 23% of r²SCAN's value. The methods agree on the sign of the work of separation, and span 36% of r²SCAN's value.", "r²SCAN_form": {"about": "A bond joins atoms within 3.05 Å. An atom is disturbed if its nearest shells, of twelve or more atoms, lie, as a root mean square, over a tenth of the shortest bond from their places in either grain. A hole's radius is the distance from its middle to the nearest nucleus. Counts are for one boundary.", "excess_volume_A3_per_A2": 0.27, "repeat_in_coincidence_cells": 1, "repeat's_area_A2": 74.0, "the_boundary's_plane_is": "a mirror", "disturbed_atoms_per_nm2": 40.5, "net_bonds_missing_per_nm2": 18.9, "bonds_cut_in_separation_per_nm2": 54.1, "shortest_distances_A": {"bicrystal": {"Cu–Cu": 2.25}, "bulk": {"Cu–Cu": 2.53}}, "roomiest_hole's_radius_A": {"bicrystal": 1.99, "bulk": 1.79}}, "r²SCAN_sites": {"about": "The 12 most disturbed of the boundary's unlike sites, and then the bulk's.", "columns": ["element", "height_over_the_boundary_A", "in_each_repeat", "bonds", "shortest_bond_A", "mean_bond_A", "voronoi_volume_A3", "bader_charge_e"], "rows": [["Cu", 0.0, 1, 9, 2.28, 2.43, 11.4, -0.07], ["Cu", 0.0, 1, 9, 2.51, 2.58, 13.8, 0.07], ["Cu", 0.0, 1, 10, 2.37, 2.47, 11.5, -0.04], ["Cu", 0.0, 1, 11, 2.44, 2.49, 11.3, -0.04], ["Cu", 1.13, 2, 10, 2.25, 2.47, 11.6, -0.05], ["Cu", 0.0, 1, 12, 2.42, 2.66, 13.1, 0.05], ["Cu", 0.0, 1, 12, 2.53, 2.58, 12.3, 0.0], ["Cu", 0.0, 1, 13, 2.41, 2.67, 12.8, 0.03], ["Cu", 1.17, 2, 11, 2.34, 2.5, 11.4, -0.03], ["Cu", 0.0, 1, 12, 2.52, 2.54, 11.7, 0.0], ["Cu", 1.21, 2, 11, 2.42, 2.5, 11.6, -0.02], ["Cu", 1.66, 2, 11, 2.5, 2.6, 13.2, 0.04], ["Cu", "bulk", null, 12, 2.53, 2.53, 11.4, 0.0]]}, "r²SCAN_other_forms": [{"repeat_in_coincidence_cells": 1, "boundary_energy_J_m2": 0.919, "excess_volume_A3_per_A2": 0.26}, {"repeat_in_coincidence_cells": 1, "boundary_energy_J_m2": 0.937, "excess_volume_A3_per_A2": 0.27}], "r²SCAN_structure": {"about": "The relaxed bicrystal, in Cartesian Å. One boundary lies at z = 12.16, and the other at about 0.", "cell": [[6.193, 0.0, 0.0], [2.064, 11.949, 0.0], [0.0, 0.0, 24.329]], "atoms": ["Cu 4.12 11.70 0.00", "Cu 2.16 6.41 0.00", "Cu 6.23 1.21 0.00", "Cu 6.26 7.88 0.00", "Cu 4.15 2.66 0.00", "Cu 4.12 9.28 0.00", "Cu 1.94 4.00 0.00", "Cu 8.02 10.66 0.00", "Cu 6.24 5.58 1.13", "Cu 4.19 0.32 1.17", "Cu 4.21 7.04 1.21", "Cu 2.12 1.83 1.29", "Cu 2.11 8.51 1.34", "Cu 6.17 3.19 1.49", "Cu 6.13 9.86 1.55", "Cu 4.02 4.58 1.66", "Cu 4.14 11.27 2.24", "Cu 2.11 6.07 2.34", "Cu 6.26 0.78 2.40", "Cu 6.26 7.55 2.55", "Cu 4.16 2.27 2.64", "Cu 4.13 8.91 2.80", "Cu 2.03 3.68 2.91", "Cu 2.01 10.33 3.04", "Cu 6.17 5.04 3.39", "Cu 6.21 11.76 3.52", "Cu 4.17 6.50 3.62", "Cu 2.10 1.28 3.76", "Cu 2.10 7.97 3.91", "Cu 6.20 2.66 4.05", "Cu 6.18 9.38 4.20", "Cu 4.09 4.10 4.33", "Cu 4.10 10.76 4.58", "Cu 2.06 5.53 4.73", "Cu 6.21 0.26 4.84", "Cu 6.22 6.97 5.00", "Cu 4.15 1.71 5.14", "Cu 4.15 8.37 5.32", "Cu 2.06 3.12 5.45", "Cu 2.04 9.81 5.61", "Cu 6.17 4.52 5.79", "Cu 6.18 11.23 5.95", "Cu 4.13 5.97 6.08", "Cu 2.08 0.72 6.22", "Cu 2.09 7.42 6.37", "Cu 6.21 2.14 6.56", "Cu 6.20 8.83 6.71", "Cu 4.11 3.57 6.85", "Cu 4.10 10.23 7.02", "Cu 2.04 4.98 7.17", "Cu 2.05 11.69 7.32", "Cu 6.19 6.42 7.44", "Cu 4.15 1.18 7.58", "Cu 4.17 7.85 7.83", "Cu 2.07 2.57 7.96", "Cu 2.05 9.28 8.11", "Cu 6.15 3.98 8.25", "Cu 6.15 10.67 8.40", "Cu 4.08 5.45 8.55", "Cu 2.04 0.18 8.65", "Cu 2.09 6.91 8.77", "Cu 6.25 1.62 9.12", "Cu 6.23 8.27 9.25", "Cu 4.13 3.03 9.36", "Cu 4.10 9.67 9.52", "Cu 2.00 4.40 9.62", "Cu 2.00 11.16 9.77", "Cu 6.14 5.88 9.82", "Cu 4.12 0.68 9.93", "Cu 4.24 7.37 10.50", "Cu 2.13 2.09 10.61", "Cu 2.08 8.76 10.68", "Cu 6.14 3.44 10.83", "Cu 6.14 10.12 10.88", "Cu 4.05 4.91 10.95", "Cu 4.07 11.63 11.00", "Cu 2.01 6.37 11.04", "Cu 4.14 0.25 12.16", "Cu 6.09 5.54 12.16", "Cu 2.03 10.74 12.16", "Cu 1.99 4.07 12.16", "Cu 4.10 9.29 12.16", "Cu 4.14 2.66 12.16", "Cu 6.32 7.95 12.16", "Cu 0.24 1.29 12.16", "Cu 2.01 6.37 13.29", "Cu 4.07 11.63 13.33", "Cu 4.05 4.91 13.37", "Cu 6.14 10.12 13.45", "Cu 6.14 3.44 13.50", "Cu 2.08 8.76 13.65", "Cu 2.13 2.09 13.72", "Cu 4.24 7.37 13.83", "Cu 4.12 0.68 14.40", "Cu 6.14 5.88 14.51", "Cu 2.00 11.16 14.56", "Cu 2.00 4.40 14.71", "Cu 4.10 9.67 14.81", "Cu 4.13 3.03 14.97", "Cu 6.23 8.27 15.08", "Cu 6.25 1.62 15.21", "Cu 2.09 6.91 15.56", "Cu 2.04 0.18 15.68", "Cu 4.08 5.45 15.78", "Cu 6.15 10.67 15.93", "Cu 6.15 3.98 16.08", "Cu 2.05 9.28 16.22", "Cu 2.07 2.57 16.37", "Cu 4.17 7.85 16.50", "Cu 4.15 1.18 16.75", "Cu 6.19 6.42 16.89", "Cu 2.05 11.69 17.01", "Cu 2.04 4.98 17.16", "Cu 4.10 10.23 17.31", "Cu 4.11 3.57 17.48", "Cu 6.20 8.83 17.62", "Cu 6.21 2.14 17.77", "Cu 2.09 7.42 17.95", "Cu 2.08 0.72 18.11", "Cu 4.13 5.97 18.25", "Cu 6.18 11.23 18.38", "Cu 6.17 4.52 18.54", "Cu 2.04 9.81 18.72", "Cu 2.06 3.12 18.88", "Cu 4.15 8.37 19.01", "Cu 4.15 1.71 19.19", "Cu 6.22 6.97 19.33", "Cu 6.21 0.26 19.49", "Cu 2.06 5.53 19.60", "Cu 4.10 10.76 19.74", "Cu 4.09 4.10 20.00", "Cu 6.18 9.38 20.13", "Cu 6.20 2.66 20.27", "Cu 2.10 7.97 20.42", "Cu 2.10 1.28 20.56", "Cu 4.17 6.50 20.71", "Cu 6.21 11.76 20.81", "Cu 6.17 5.04 20.94", "Cu 2.01 10.33 21.29", "Cu 2.03 3.68 21.42", "Cu 4.13 8.91 21.53", "Cu 4.16 2.27 21.68", "Cu 6.26 7.55 21.78", "Cu 6.26 0.78 21.93", "Cu 2.11 6.07 21.99", "Cu 4.14 11.27 22.09", "Cu 4.02 4.58 22.67", "Cu 6.13 9.86 22.78", "Cu 6.17 3.19 22.84", "Cu 2.11 8.51 22.99", "Cu 2.12 1.83 23.04", "Cu 4.21 7.04 23.12", "Cu 4.19 0.32 23.16", "Cu 6.24 5.58 23.20"]}, "run_times": ["search for the boundary's low forms, on the learned potential NEP89 (in LAMMPS) and the learned potential PET-MAD, 2 runs: 604 to 638 s each on 16 vCPUs (AMD EPYC).", "r²SCAN relaxation of the bulk, in our DFT code (1 atoms): 13 s on 16 vCPUs (AMD EPYC).", "r²SCAN relaxation of one form of the boundary, with single points of it and of the perfect crystal, in our DFT code, 3 runs (154 to 156 atoms): 394 to 525 s each on 32 vCPUs (AMD EPYC, Intel Xeon).", "r²SCAN single points of the bicrystal and the perfect crystal, in our DFT code, 3 runs (154 to 156 atoms): 714 to 1,543 s each on 32 vCPUs (AMD EPYC).", "search for the weakest cut, on the learned potential PET-MAD (154 atoms): 150 s on 16 vCPUs (AMD EPYC).", "r²SCAN relaxation and single point of the cleaved cell, in our DFT code, 2 runs (154 atoms): 1,585 to 1,752 s each on 32 vCPUs (AMD EPYC).", "PBEsol relaxation of the bulk, in our DFT code (1 atoms): 12 s on 16 vCPUs (AMD EPYC).", "PBEsol single points of the bicrystal and the perfect crystal, in our DFT code (154 atoms): 749 s on 32 vCPUs (AMD EPYC).", "PBEsol single point of the cleaved cell, in our DFT code (154 atoms): 1,931 s on 32 vCPUs (Intel Xeon).", "RPBE relaxation of the bulk, in our DFT code (1 atoms): 13 s on 16 vCPUs (AMD EPYC).", "RPBE single points of the bicrystal and the perfect crystal, in our DFT code (154 atoms): 759 s on 32 vCPUs (AMD EPYC).", "RPBE single point of the cleaved cell, in our DFT code (154 atoms): 1,052 s on 32 vCPUs (AMD EPYC)."]}